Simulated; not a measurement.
{"formula": "Zn2SiO4", "space_group": "I-42m", "property": "Seebeck coefficient against doping and temperature", "of": {"carriers": "holes"}, "method": {"name": "Boltzmann equation at a constant relaxation time, on HSE06's bands with spin–orbit coupling, as our own script fitted them to its levels and r²SCAN's", "program": "The DFT code and BoltzTraP2 26.3.1", "known_error": "In our only tests with gaps over 1 eV in r²SCAN, on three oxides and TiCoSb, whose gaps reach 2.2 eV, it fell short of all 14 measured coefficients, typically by a third."}, "notes": ["BoltzTraP2 interpolated the bands from 129 k-points that symmetry leaves distinct, and misses further points near the edges by about 1 meV.", "Each mass is that of one parabolic band with as many holes and the same conductivity or Seebeck coefficient.", "The values without an axis are for grains of all orientations side by side.", "While one sign of carrier conducts, the coefficient depends on how the relaxation time changes with energy, and not on its length. The second set of values has scattering in proportion to the density of states, which in doped crystals missed measurements by more, nearly always falling short, and sometimes had the wrong sign.", "Doping only moves the Fermi level in the static crystal's bands, which is crude at 10²¹ per cm³. Phonon drag and polarons are left out, and whether the crystal can be so doped or so heated isn't calculated.", "The remaining notes are on the crystal's structure and ground state.", "The gap in r²SCAN is typically 20 to 30% too narrow, by our tests."], "caution": "Some of these results are doubtful; see the notes after them.", "values": {"net_doping_per_cm3": [1e+18, 1e+19, 1e+20, 1e+21], "seebeck_coefficient_microvolt_per_K": {"300 K": [635, 437, 244, 90], "600 K": [737, 539, 343, 166], "900 K": [808, 609, 412, 226]}, "seebeck_coefficient_with_scattering_by_density_of_states_microvolt_per_K": {"300 K": [576, 378, 189, 40], "600 K": [666, 468, 271, 90], "900 K": [726, 528, 330, 141]}, "seebeck_coefficient_by_axis_microvolt_per_K": {"a": {"300 K": [638, 440, 248, 94], "600 K": [746, 548, 352, 176], "900 K": [816, 618, 421, 234]}, "c": {"300 K": [631, 433, 240, 82], "600 K": [723, 525, 328, 147], "900 K": [792, 594, 396, 210]}}, "conductivity_over_relaxation_time_1e18_per_ohm_m_s": {"300 K": [0.015, 0.15, 1.4, 12], "600 K": [0.011, 0.11, 1.1, 9.8], "900 K": [0.0086, 0.086, 0.85, 7.7]}, "conductivity_over_relaxation_time_by_axis_1e18_per_ohm_m_s": {"a": {"300 K": [0.013, 0.13, 1.3, 11], "600 K": [0.011, 0.11, 1.0, 9.4], "900 K": [0.0083, 0.083, 0.82, 7.6]}, "c": {"300 K": [0.018, 0.18, 1.7, 14], "600 K": [0.013, 0.13, 1.3, 11], "900 K": [0.0091, 0.091, 0.9, 7.8]}}, "fermi_level_below_the_valence_band_top_eV": {"300 K": [-0.13, -0.07, 0.0, 0.1], "600 K": [-0.32, -0.2, -0.08, 0.07], "900 K": [-0.54, -0.36, -0.18, 0.01]}, "conductivity_mass_in_electron_masses": {"300 K": [1.9, 1.9, 2.0, 2.3], "600 K": [2.5, 2.5, 2.5, 2.9], "900 K": [3.3, 3.3, 3.3, 3.7]}, "seebeck_mass_in_electron_masses": {"300 K": [3.0, 3.0, 3.0, 3.2], "600 K": [3.3, 3.3, 3.3, 3.5], "900 K": [3.8, 3.8, 3.8, 4.0]}, "highest_power_factor_over_relaxation_time_1e10_W_per_m_K2_s": {"300 K": 11, "600 K": 27, "900 K": 39}, "doping_at_that_power_factor_per_cm3": {"300 K": 4e+20, "600 K": 1e+21, "900 K": 1e+21}, "seebeck_coefficient_at_that_power_factor_microvolt_per_K": {"300 K": 138, "600 K": 166, "900 K": 226}, "gap_of_these_bands_eV": 4.62}, "structure": {"cell": {"a": 4.727, "c": 7.692}, "sites": [["Zn", "4d", 0, 0.5, 0.25], ["Si", "2a", 0, 0, 0], ["O", "8i", 0.2, 0.2, 0.1215]], "relaxed_in": "r²SCAN", "starting_structure": "a calculated one from the Alexandria database"}, "ground_state": {"method": "r²SCAN", "program": "dft", "energy_above_hull_meV_per_atom": 30, "magnetic_order": "none"}, "notes_on_the_results": {"notes": ["The bands are r²SCAN's, corrected by a fit to HSE06's own levels at 60 k-points. Near the edges the fit misses a point that is left out of it by about 1 meV, on average.", "The bands have a gap of 4.62 eV, against a gap of 3.29 eV in r²SCAN with spin–orbit coupling.", "Within 0.3 eV of their top, the valence bands have maxima at the zone-boundary point k = (0.5, 0.5, 0) (2 valleys). Here k is in the reciprocal axes of the conventional cell. Valleys with a barrier of under 15 meV between them count as one.", "The highest power factor is sought among the dopings of 10¹⁷ to 10²¹ per cm³ that give the coefficient the carriers' own sign, and leave the Fermi level within 0.5 eV of the gap. At 600 and 900 K it is still rising at one of those limits.", "The remaining notes are on the crystal's structure and ground state.", "The crystal lies 30 meV per atom above another structure of this formula, a measured one (COD 9007627) in space group R-3."]}, "run_times": {"this_property": ["r²SCAN+SOC single point with band energies, 2 runs (7 atoms, 5×5×5 k-mesh): 11 s (bands at 50 k-points) and 16 s (bands at 107 k-points) on 16 vCPUs (Intel Xeon).", "r²SCAN+SOC single point with band energies, 3 runs (7 atoms, 5×5×5 k-mesh): from 11 s (bands at 6 k-points) to 16 s (bands at 16 k-points) on 4 vCPUs (Intel Xeon), summing to 41 s.", "Gaussian-process model of a hybrid's correction to the bands, 3 runs: 1 to 2 s each on 4 vCPUs (AMD EPYC), summing to 4 s.", "HSE06+SOC single point with band energies, 2 runs (7 atoms, 75 k-points, light settings): 24 s (bands at 20 k-points) and 94 s (bands at 28 k-points) on 16 vCPUs.", "BoltzTraP2, band interpolation and Boltzmann transport (7 atoms, 10 bands, 129 irreducible k-points): 9 s on 4 vCPUs (AMD EPYC).", "BoltzTraP2, band interpolation and search for valleys (7 atoms, 10 bands, 129 irreducible k-points): 4 s on 4 vCPUs (AMD EPYC).", "Together these used 43 vCPU-minutes."]}}